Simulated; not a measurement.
{"material": "AlN with Lu on 8.33% of the cation sites, as a (0001) film at 0% biaxial strain", "series": ["AlN with 4 X on cation sites, in a cell of 48 formula units, as a film at 0% strain: the element X changes", "AlN with n Lu on cation sites, in a cell of 48 formula units, as a film at 0% strain: the number n changes", "AlN with 4 Lu on cation sites, in a cell of 48 formula units, as a film: the strain changes"], "method": "Plane-wave PAW DFT in our DFT code, with static nuclei, in a neutral periodic cell of 48 formula units, Al44Lu4N48. Structures were searched with the learned potential PET-MAD, which also proposed the steps, and relaxed on r²SCAN+rVV10's forces at the k-point (¼, ¼, ¼). Values in r²SCAN, PBEsol and LDA are each relaxed again in that functional, on its own lattice, and HSE06's are single points on the r²SCAN+rVV10 structures. Energies, gaps and charges are taken on four k-points that include Γ, after a search for lower electronic states, which also tries spin in the main method, and in the others if the gap is narrow. A gap is between the last filled and the first empty level there, a defect's included. The smooth cutoff is centred at 570 eV, or 510 eV in HSE06. The film is a bulk cell with no surfaces, whose plane is held at this strain from the same composition's stress-free wurtzite phase (positive is tensile). Its height is free. The cations are in one fixed quasi-random arrangement. Coordinations are Hoppe's effective ones, with their weighted bond lengths. The layered structure is the wurtzite's own cell, relaxed with each column's mean buckling held at zero, so it needn't be a minimum. Two cells' levels are lined up by the mean electrostatic potential at their N atoms. There is no vibrational, surface or interface energy.", "known_errors": ["The checks against measurements give mean differences, for r²SCAN+rVV10 unless another method is named. Our marks were set beforehand. A value's is in brackets, and changes between compositions or stresses have to be within 50% of their size, with 80% going the right way.", "The lattice constant a, against AlScN and GaScN films: 0.8% off on 13 values (mark 1%); the changes are 31% off; 9 of 9 go the right way. This met our marks.", "The ratio c/a, against AlScN, AlBN, GaScN and ZnMgO films: 0.9% off on 20 values (mark 1.5%); the changes are 33% off; 12 of 12 go the right way. This met our marks.", "The HSE06 gap, against AlScN, AlBN, AlYN and ZnMgO films: 12% off on 13 values (mark 10%); the changes are 39% off; 7 of 8 go the right way. This missed our marks.", "The dopant's share past which rock salt is lower than wurtzite, against where it first appears in films: 33% off on 4 values (mark 25%). This missed our marks. It's 49% against 35 to 40% in AlScN, 37% against 58% in ZnMgO, and 19% against 30% in AlCrN.", "Other dopants weren't checked, nor the effects of vacancies or strain.", "VASP's r²SCAN+rVV10 differs by 1% on 7 energies (of 339 meV per formula unit on average).", "In undoped crystals, on 33 energies (of 350 meV per formula unit on average), the differences from the RPA are 3% for r²SCAN+rVV10, 5% for r²SCAN, 9% for PBEsol, 6% for LDA and 4% for HSE06.", "A doped cell's stress-free phases are searched twice, the second time harder. So a lower form may remain.", "Another quasi-random arrangement of the dopants changed 36 energies between phases by 5% on average, and 27 meV per formula unit at most."], "energy_over_the_wurtzite_phase_meV_per_formula_unit": {"layered hexagonal (held flat)": {"r²SCAN+rVV10": 402.0, "r²SCAN": 407.2, "PBEsol": 362.0, "LDA": 368.9, "HSE06": 403.1, "methods_agree_on_the_sign": "yes"}}, "lowest_of_these": {"r²SCAN+rVV10": "wurtzite", "r²SCAN": "wurtzite", "PBEsol": "wurtzite", "LDA": "wurtzite", "HSE06": "wurtzite"}, "changes": {"from": "AlN with Lu on 8.33% of the cation sites, stress-free", "the layered hexagonal (held flat) phase's energy over the wurtzite phase's, in meV per formula unit": {"r²SCAN+rVV10": 200.5, "r²SCAN": 195.5, "PBEsol": 197.4, "LDA": 208.1, "HSE06": 202.0, "methods_agree_on_the_sign": "yes"}, "the wurtzite phase's gap, in eV": {"r²SCAN+rVV10": 0.0, "r²SCAN": 0.0, "PBEsol": 0.01, "LDA": 0.0, "HSE06": 0.0, "methods_agree_on_the_sign": "too close to tell"}, "the wurtzite phase's last filled and first empty levels, in eV": {"HSE06": [0.0, 0.0]}}, "phases": {"wurtzite": {"search": "PET-MAD relaxed 17 starts, of which 17 kept this phase, and r²SCAN+rVV10 refined 1.", "r²SCAN+rVV10": {"a_A": 3.156, "c_A": 5.009, "c_over_a": 1.587, "mean_u": 0.3841, "least_and_most_buckling_of_a_column_A": [0.44, 0.63], "volume_per_cation_site_A3": 21.61, "by_element": {"Al": {"coordination": 4.0, "bond_A": 1.897, "bader_charge_e": 2.5}, "Lu": {"coordination": 4.0, "bond_A": 2.137, "bader_charge_e": 1.93}, "N": {"coordination": 3.9, "bond_A": 1.905, "bader_charge_e": -2.45}}, "mean_stress_in_the_plane_GPa": 0.0}, "r²SCAN": {"a_A": 3.16, "c_A": 5.017}, "PBEsol": {"a_A": 3.165, "c_A": 5.016}, "LDA": {"a_A": 3.14, "c_A": 4.974}, "gap_eV": {"r²SCAN+rVV10": 4.41, "r²SCAN": 4.42, "PBEsol": 3.71, "LDA": 3.97, "HSE06": 5.18}}, "layered hexagonal (held flat)": {"r²SCAN+rVV10": {"a_A": 3.156, "c_A": 4.475, "c_over_a": 1.418, "mean_u": 0.5, "least_and_most_buckling_of_a_column_A": [0.0, 0.0], "volume_per_cation_site_A3": 19.31, "by_element": {"Al": {"coordination": 3.5, "bond_A": 1.829, "bader_charge_e": 2.52}, "Lu": {"coordination": 4.4, "bond_A": 2.097, "bader_charge_e": 1.89}, "N": {"coordination": 3.4, "bond_A": 1.837, "bader_charge_e": -2.47}}, "mean_stress_in_the_plane_GPa": -31.8}, "r²SCAN": {"a_A": 3.16, "c_A": 4.494}, "PBEsol": {"a_A": 3.165, "c_A": 4.469}, "LDA": {"a_A": 3.14, "c_A": 4.416}, "gap_eV": {"r²SCAN+rVV10": 3.3, "r²SCAN": 3.35, "PBEsol": 2.76, "LDA": 2.69, "HSE06": 4.04}, "last_filled_and_first_empty_levels'_shifts_from_the_wurtzite_phase_eV": {"HSE06": [1.43, 0.29]}}}, "r²SCAN+rVV10_structure_of_the_wurtzite_phase": {"cell_A": [[9.469, 0.0, 0.0], [0.0, 10.934, 0.0], [0.0, 0.0, 10.018]], "fractional_positions": {"Al": "0.9990 0.0021 0.0002; 0.1651 0.2503 0.9992; 0.0013 0.1666 0.2507; 0.1581 0.4147 0.2468; 0.9942 0.9994 0.5008; 0.1603 0.2518 0.5003; 0.9997 0.1670 0.7497; 0.1621 0.4182 0.7541; 0.9983 0.5007 0.9999; 0.1644 0.7496 0.0005; 0.0029 0.6673 0.2505; 0.1595 0.9157 0.2457; 0.9936 0.4982 0.5014; 0.1593 0.7536 0.5006; 0.0007 0.6657 0.7499; 0.1626 0.9164 0.7562; 0.3322 0.0002 0.0025; 0.5006 0.2467 0.0054; 0.3300 0.1718 0.2470; 0.5064 0.4084 0.2490; 0.5062 0.2447 0.4957; 0.3311 0.1616 0.7542; 0.3313 0.5016 0.0089; 0.4960 0.7526 0.9952; 0.3289 0.6776 0.2480; 0.5020 0.9197 0.2455; 0.5054 0.7535 0.5063; 0.3276 0.6712 0.7529; 0.5010 0.9173 0.7553; 0.6687 0.0004 0.9996; 0.8342 0.2489 0.0002; 0.6700 0.1637 0.2498; 0.8365 0.4108 0.2509; 0.6739 0.9973 0.5000; 0.8335 0.2485 0.4996; 0.6687 0.1600 0.7493; 0.8386 0.4155 0.7515; 0.6695 0.4958 0.0017; 0.8391 0.7533 0.9971; 0.8384 0.9206 0.2499; 0.6776 0.4990 0.5038; 0.8355 0.7507 0.5054; 0.6717 0.6698 0.7521; 0.8358 0.9174 0.7511", "Lu": "0.3326 0.9995 0.4920; 0.4996 0.4128 0.7478; 0.3299 0.5031 0.4815; 0.6668 0.6686 0.2446", "N": "0.0000 0.0047 0.1887; 0.1640 0.2510 0.1875; 0.9984 0.1638 0.4422; 0.1414 0.4085 0.4327; 0.0002 0.0015 0.6922; 0.1672 0.2507 0.6932; 0.0000 0.1672 0.9395; 0.1661 0.4175 0.9460; 0.9965 0.5017 0.1891; 0.1634 0.7501 0.1885; 0.9979 0.6634 0.4427; 0.1432 0.9106 0.4327; 0.9998 0.4994 0.6922; 0.1630 0.7536 0.6921; 0.0008 0.6655 0.9391; 0.1646 0.9166 0.9465; 0.3302 0.0027 0.1985; 0.5015 0.2436 0.1932; 0.3306 0.1883 0.4336; 0.5236 0.4080 0.4422; 0.3301 0.9955 0.7079; 0.4994 0.2259 0.6835; 0.3328 0.1673 0.9450; 0.4972 0.4155 0.9617; 0.3332 0.5017 0.2067; 0.4820 0.7613 0.1799; 0.3334 0.6944 0.4362; 0.5228 0.9097 0.4331; 0.3147 0.5101 0.6954; 0.4996 0.7505 0.6982; 0.3306 0.6665 0.9432; 0.5009 0.9196 0.9438; 0.6700 0.9996 0.1886; 0.8359 0.2466 0.1910; 0.6714 0.1614 0.4397; 0.8345 0.4134 0.4409; 0.6691 0.9953 0.6916; 0.8324 0.2491 0.6911; 0.6670 0.1668 0.9407; 0.8350 0.4145 0.9408; 0.6710 0.4815 0.1874; 0.8533 0.7611 0.1844; 0.6689 0.6654 0.4595; 0.8346 0.9143 0.4412; 0.6859 0.5078 0.6919; 0.8373 0.7529 0.6956; 0.6679 0.6667 0.9482; 0.8344 0.9189 0.9398"}}, "run_times": ["one phase's search with PET-MAD, and its r²SCAN+rVV10 relaxations in our DFT code (96 atoms): 211 s on 4 vCPUs (AMD EPYC).", "one phase's search with PET-MAD, and its r²SCAN+rVV10 relaxations in our DFT code (96 atoms): 113 s on 8 vCPUs (AMD EPYC).", "one phase's r²SCAN+rVV10 relaxations in our DFT code as a clamped film, with starts and steps from PET-MAD (96 atoms): 184 s on 8 vCPUs (Intel Xeon).", "one route's r²SCAN+rVV10 relaxations and elastic bands in our DFT code, with starts and steps from PET-MAD (96 atoms): 852 s on 8 vCPUs (Intel Xeon).", "r²SCAN+rVV10 single points in our DFT code, with a search for lower electronic states and Bader charges (96 atoms): 188 s on 8 vCPUs (AMD EPYC).", "the phases, bands and saddle relaxed again in r²SCAN, in our DFT code, with steps from PET-MAD (96 atoms): 744 s on 8 vCPUs (AMD EPYC).", "r²SCAN single points in our DFT code, with a search for lower electronic states (96 atoms): 95 s on 8 vCPUs (Intel Xeon).", "the phases, bands and saddle relaxed again in PBEsol, in our DFT code, with steps from PET-MAD (96 atoms): 389 s on 8 vCPUs (Intel Xeon).", "PBEsol single points in our DFT code, with a search for lower electronic states (96 atoms): 74 s on 8 vCPUs (Intel Xeon).", "the phases, bands and saddle relaxed again in LDA, in our DFT code, with steps from PET-MAD (96 atoms): 495 s on 8 vCPUs (Intel Xeon).", "LDA single points in our DFT code, with a search for lower electronic states (96 atoms): 70 s on 8 vCPUs (Intel Xeon).", "HSE06 single points in our DFT code, with a search for lower electronic states (96 atoms): 25 s on one H100."]}